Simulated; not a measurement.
{"formula": "Na2BeTiS4", "space_group": "I-4", "property": "effective masses", "method": {"name": "r²SCAN without spin–orbit coupling or phonons, as the bare bands' conductivity masses, averaged over each edge's carriers at 300 K", "program": "The DFT code and BoltzTraP2 26.3.1", "known_error": "We have no test on bands as narrow as its holes', whose masses depend strongly on the functional, and whose real carriers often hop as small polarons, while in our tests the electrons' masses of 12 semiconductors were 8% off HSE06's."}, "notes": ["A carrier's mass is the harmonic mean over directions.", "The distance to the next band is the least at one k-point, among the states within 0.1 eV of the edge.", "Coordinates of k are in the reciprocal axes of the conventional cell.", "The remaining notes are on the crystal's structure and ground state.", "The gap in r²SCAN is typically 20 to 30% too narrow, by our tests."], "values": {"electron_mass_mₑ": 2.1, "electron_masses_by_direction_mₑ": {"in the ab plane": 2.0, "along c": 2.3}, "electron_density_of_states_mass_mₑ": 1.9, "effective_density_of_conduction_states_at_300_K_per_cm3": 6.6e+19, "conduction_bottom_at": "zone-boundary point k = (0, 0, 1)", "distance_to_the_next_conduction_band_eV": 0.3, "hole_mass_mₑ": 3.4, "hole_masses_by_direction_mₑ": {"in the ab plane": 3.1, "along c": 4.0}, "hole_density_of_states_mass_mₑ": 12, "effective_density_of_valence_states_at_300_K_per_cm3": 1.1e+21, "valence_top_at": "zone-boundary point k = (0.5, 0, 0.5)", "distance_to_the_next_valence_band_eV": 0.02}, "structure": {"cell": {"a": 6.115, "c": 9.458}, "sites": [["Na", "2a", 0, 0, 0], ["Na", "2c", 0, 0.5, 0.25], ["Be", "2b", 0, 0, 0.5], ["Ti", "2d", 0, 0.5, 0.75], ["S", "8g", 0.1703, 0.239, 0.6202]], "relaxed_in": "r²SCAN", "starting_structure": "a calculated one from the Alexandria database"}, "ground_state": {"method": "r²SCAN", "program": "dft", "energy_above_hull_meV_per_atom": 87, "magnetic_order": "none"}, "run_times": {"this_property": ["r²SCAN single point with band energies (8 atoms, 4×4×4 k-mesh, bands at 48 k-points): 12 s on 4 vCPUs (Intel Xeon).", "r²SCAN single point with band energies, 4 runs (8 atoms, 4×4×4 k-mesh): from 9 s (bands at 285 k-points) to 20 s (bands at 320 k-points) on 16 vCPUs (Intel Xeon), summing to 56 s.", "BoltzTraP2, band interpolation and Boltzmann transport (8 atoms, 5 bands, 565 irreducible k-points): 7 s on 4 vCPUs (Intel Xeon).", "Together these used 16 vCPU-minutes."]}}